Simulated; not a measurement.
{"step": "CH2CH2I* → C2H4* + I*", "face": "Ru(0001)", "about": "Part of a network of reactions for the thermal atomic layer deposition of Ru on itself. The slab was cut from the crystal at rev-vdW-DF2's lattice (a = 2.711, c = 4.276 Å), and is 6.4 Å thick, with its lowest 50% of atoms held. In rev-vdW-DF2's tests of this slab with Cl, CO and an adatom, a finer k-mesh than the energies' moved an energy of adsorption by up to 0.01 eV (0.5%), a wider cell (where the site was the same) by 0.01 eV (0.6%), and more held layers by 0.07 eV (3.3%), where the percentages are of those energies' mean size.", "method": "Plane-wave PAW DFT in our DFT code. rev-vdW-DF2 made the structures and vibrations, from starts that learned potentials proposed, and r²SCAN+rVV10, optB88-vdW and RPBE are single points on those structures. optB88-vdW is close kin to rev-vdW-DF2, so their agreement shows little, and RPBE has no dispersion, so it binds large fragments too weakly. A star marks what is adsorbed. Each fragment is alone in its cell on a clean face, where a film that grows is crowded and rough. Energies are electronic, with no zero-point energy unless they say so. The slab is Ru64, with its lowest 32 atoms held, in a cell of 1.02 nm² by 22.5 Å, with a dipole correction. Its k-mesh is 2×2 shifted for structures and 3×3 shifted for energies, which are extrapolated from a Gaussian smearing of 0.2 eV. Each energy had a search for lower electronic states. rev-vdW-DF2's also tested for a magnet, and the other methods have spin only where it found one. Wavenumbers are with the slab held still, so by the reduced mass the stretch of a bond to one of its atoms is too low, by up to about half where that atom is much the lighter. Reactants and products are each at their lowest found, and apart, from runs that aren't among those timed here. Atoms count as bonded within 1.22 times the sum of their covalent radii plus 0.1 Å, and hollows of different stacking aren't told apart.", "search": "The learned potential PET-MAD began 18 scans and 40 guesses with the bonds half made, and refined the lowest. DFT tried 1 of the lowest paths, and a lower one may exist. Moves between sites and conformers are taken to be faster than the step. One calculator jumped between all these structures, which is the likely cause of any warning on its trajectory's energy.", "known_errors": ["Against 15 barriers of small molecules on Ru, Rh, Ir and NiAl, derived from measurements (three are those of functionals that match molecular beams, one of them RPBE), the mean absolute error was 0.41 eV (46% of the mean size) in rev-vdW-DF2, 0.50 (55%) in r²SCAN+rVV10, 0.35 (39%) in optB88-vdW and 0.16 (18%) in RPBE. On average rev-vdW-DF2 put the 7 from the gas 0.56 eV (77%) too low, the 5 splittings on the surface 0.29 eV (31%) too low and the 3 recombinations 0.28 eV (22%) too high. In rev-vdW-DF2, 29 differences between them of over 0.2 eV (0.87 on average) were 58% off, and 86% had the right sign. So rev-vdW-DF2 missed our pass mark (0.2 eV and 25%, with differences under 50% off and 85% right in sign). RPBE met it. Trends between faces are barely tested. No measured case had a halogen, a precursor or a large ligand, or was on Mo or a silicide.", "A random 162 steps were searched again on PET-MAD alone, about three times as hard and from another seed. In rev-vdW-DF2 its top was over 0.1 eV lower (about 14% of a typical barrier) in 24, and that much higher in 11. Only 10 of the lower ones were converged saddles that lead to the products, and those were at most 0.5 eV lower.", "As a test of the program alone, VASP made r²SCAN+rVV10 single points on the same structures for 1099 steps of smaller fragments without spin. Its barriers differed from our DFT code's by a mean 0.004 eV (0.6% of their mean size), and by at most 0.03."], "outcome": "On the lowest proposed path DFT found no saddle, and its start relaxed straight to the products. The top is no stationary point: DFT relaxed it with its reacting coordinates held where PET-MAD's path was highest, and with springs on any other bond within the adsorbate that was about to part. Its distances from the slab were held too, as a first relaxation slid away from that point or was otherwise unsound.", "rates": {"about": "By transition-state theory, at kT/h over the highest in free energy of the top and the two sides, with no tunnelling, diffusion or count of equivalent paths. Where two fragments meet, a constant is per site, and is to be multiplied by both coverages. The adsorbate's atoms vibrate harmonically on a rigid slab, with imaginary modes and those under 50 cm⁻¹ raised to that, which understates the entropy of what is loosely bound.", "°C": [200, 300, 400], "backward": {"rev-vdW-DF2_zero_point_change_to_the_top_eV": 0.05, "rev-vdW-DF2_prefactor_over_the_top_at_300_°C_per_s": "4.6e+12", "log10_rate_constant_per_s": {"rev-vdW-DF2": [-11.5, -7.3, -4.3], "r²SCAN+rVV10": [-13.8, -9.2, -5.9], "optB88-vdW": [-9.6, -5.7, -3.0], "RPBE": [-8.8, -5.1, -2.4], "range": [5.0, 4.1, 3.5], "range_without_RPBE": [4.2, 3.5, 2.9]}}}, "in_rev-vdW-DF2": {"apart": {"C2H4*": "C to 2 Ru (×2); H to 1 Ru (×2)", "I*": "I to 3 Ru"}, "along_the_path": {"top": {"eV_against_the_top_on_the_structures_mesh": 0.0, "parting_C4–I7_Å": 2.24, "bonded": "C to 1 Ru; I to 1 Ru"}, "after": {"eV_against_the_top_on_the_structures_mesh": -2.09, "parting_C4–I7_Å": 3.46, "bonded": "C to 3 Ru; C to 1 Ru; I to 3 Ru"}}, "at_the_top": {"bonds_to_the_slab_Å": {"C1–Ru(s)": [2.16], "I7–Ru(s)": [2.64]}, "own_bonds_Å": {"C1–H2": 1.1, "C1–H3": 1.11, "C1–C4": 1.5, "C4–H5": 1.1, "C4–H6": 1.1, "C4–I7": 2.24}, "bader_charge_e": -0.11, "bader_charges_e": {"C1": -0.18, "H2": -0.0, "H3": 0.01, "C4": -0.12, "H5": 0.04, "H6": 0.04, "I7": 0.1}, "work_function_eV": {"clean": 5.3, "with_it": 4.49}, "d_band_centre_of_the_bonded_atoms_when_clean_eV": -1.46, "largest_move_of_a_slab_atom_Å": 0.06, "wavenumbers_cm-1": "13i 44 66 117 181 265 382 428 565 781 961 974 1020 1114 1193 1352 1394 2847 2924 2929 2997", "structure_Å": "C1 0.00 0.00 2.20; H2 -0.97 -0.42 2.53; H3 -0.04 1.09 2.42; C4 1.12 -0.54 3.04; H5 2.11 -0.14 2.79; H6 0.94 -0.53 4.12; I7 1.40 -2.73 2.63; Ru(s) 0.17 -0.18 0.05; Ru(s) 1.55 -2.55 0.01"}}, "notes": ["CH2CH2I* has no energy, as it relaxed to C2H4* + I*."], "run_times": ["a search for a fragment's poses with the learned potential PET-MAD (71 atoms): 662 s on 16 vCPUs (AMD EPYC).", "a search for a step's saddles with the learned potential PET-MAD (71 atoms): 1,034 s on 16 vCPUs (AMD EPYC).", "rev-vdW-DF2 search for a saddle and its ends in our DFT code, with the learned potential PET-MAD choosing the steps (71 atoms): 530 s on 16 vCPUs (AMD EPYC).", "rev-vdW-DF2 relaxation of a slab in our DFT code (64 atoms): 29 s on 16 vCPUs (AMD EPYC).", "rev-vdW-DF2 single point on a slab in our DFT code, with a search for lower electronic states, 3 runs (64 to 71 atoms): 16 to 930 s each on 16 vCPUs (AMD EPYC, Intel Xeon).", "r²SCAN+rVV10 single point on a slab in our DFT code, with a search for lower electronic states, 2 runs (64 to 71 atoms): 130 to 333 s each on 16 vCPUs (AMD EPYC, Intel Xeon).", "optB88-vdW single point on a slab in our DFT code, with a search for lower electronic states, 2 runs (64 to 71 atoms): 32 to 115 s each on 16 vCPUs (AMD EPYC, Intel Xeon).", "RPBE single point on a slab in our DFT code, with a search for lower electronic states, 2 runs (64 to 71 atoms): 24 to 119 s each on 16 vCPUs (AMD EPYC, Intel Xeon).", "rev-vdW-DF2 relaxation of a held top in our DFT code, with the learned potential PET-MAD choosing the steps (71 atoms): 142 s on 16 vCPUs (Intel Xeon).", "rev-vdW-DF2 force constants of an adsorbate by finite differences in our DFT code, 2 runs (71 atoms): 351 to 594 s each on 16 vCPUs (AMD EPYC, Intel Xeon)."]}